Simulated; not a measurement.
{"material": "amorphous SiO₂/largely crystalline HfO₂ with an oxide layer of 75% Th and 25% Mo", "family": "dipole layers between amorphous silica and largely crystalline hafnia", "design": {"dopant": "Mo", "codopant": "Th", "share": 75}, "added_cations_1e14_per_cm2": {"Mo": 1.81, "Th": 5.44}, "method": "Learned potentials made this structure. NEP89 quenched the two films, and PET-MAD relaxed them, and then, with every mass set to 25 u, melted the middle of the stack at 5000 K, held it at 3200 K for 4.5 ps, cooled it to 1400 K in 9 ps and then to 100 K, and relaxed it. r²SCAN at 500 eV (PAW, Γ point, dipole correction) then relaxed it for up to 12 steps, towards 0.12 eV/Å. Atoms tagged 0 stayed where the potentials put them, and those tagged 2 moved as one body. The undoped stacks' and crystalline oxides' values were calculated beforehand in the DFT code, with the same PAW files. A threshold shift is the vacuum step of a blank, which is the same stack with a layer of HfO₂, less this stack's.", "check_against_measurements": "This method missed its check: for six elements, differences between mean shifts were 0.32 V off, where 0.25 was allowed and predicting no change gives 0.44. That supports a large change's direction, and not its size. The other quantities are unchecked. No measured shift was compared for Mo. No measured shift was compared for Th.", "limits": "There is no silicon channel, gate metal or fixed charge, and the layer was put at the interface by hand. The potentials have no explicit long-range electrostatics. PET-MAD's energies favour large dipoles more than r²SCAN's do, so it probably exaggerates differences between layers. The slab's free faces can set its gap. The melt's height is fixed by an assumed volume for each oxide, which the added thickness mostly repeats.", "note": "This is one small glass. Its step scatters from glass to glass by 0.6 to 1.2 V, depending on the layer, so only the mean of many is a prediction. A state's shares are as the DFT code divides it among the atoms, and another division would give other shares.", "zero_of_the_shifts": "The blank only adds HfO₂ to HfO₂, which should shift nothing, yet its vacuum step lies 0.26 ± 0.05 V from that of the stack with no layer, for an unknown cause. So the zero of these shifts is unsure by about that much, and those from the blank were mostly more negative than the measured ones.", "threshold_shift_of_all_cells_V": {"mean": -0.302, "standard_error": 0.068, "cells": 125, "mean_from_the_stack_with_no_layer": -0.033}, "r2SCAN": {"vacuum_step_hafnia_less_silica_eV": -0.245, "slab_gap_eV": 1.842, "highest_filled_state_shares": {"Si": 0.0, "O": 0.96, "Hf": 0.04, "Th": 0.0, "Mo": 0.0}, "lowest_empty_state_shares": {"Si": 0.0, "O": 0.36, "Hf": 0.03, "Th": 0.01, "Mo": 0.59}, "threshold_shift_V": -1.534, "largest_force_left_eV_per_angstrom": 0.098, "dopants": {"Mo": {"effective_coordination_number": 4.9, "oxygen_bond_angstrom": 1.857, "share_of_its_oxygens_on_Si": 0.09, "share_of_its_oxygens_on_Hf": 0.73}, "Th": {"effective_coordination_number": 5.82, "oxygen_bond_angstrom": 2.337, "share_of_its_oxygens_on_Si": 0.61, "share_of_its_oxygens_on_Hf": 0.43}}, "Si_O_Si_bridges": 40, "oxygens_on_one_Si": 17, "O_O_bonds": 0}, "structure_from_the_learned_potentials": {"cell_angstrom": [10.5, 10.5, 30.0], "elements": "Si O O Si O O O O O O O O O O Si O O O O Si O Si O Si O O O Si O O Si O Si Si O O O O O Si O O Si Si Si Si Si O O O O O O Si Si O O O Si Si Si Si O O O O O O Si Si O O O O O Hf O O Hf Hf O O O Hf Hf O Hf O Hf O O Hf O O O O O O O O O O Hf Hf O Hf O Hf Hf Hf O O Hf O O O O O O O O Hf O O O O O O Hf O O Hf O Hf Hf O Hf O Hf Hf Hf O O O O O O O O Th O Mo O O O Th O O Th Th Th O O O Th O O Mo O O", "tags": "01100000110010110111111101010010011001101110101111100110110000110000011012222112121222122211122222122121112111112111221112112121122211112221212211111111111111111111111111", "positions_angstrom": [[5.218, 5.362, 7.915], [6.398, 4.137, 11.532], [10.125, 2.072, 9.373], [4.324, 3.213, 6.026], [1.137, 1.319, 5.842], [6.629, 0.207, 6.044], [0.399, 10.289, 7.996], [4.559, 6.758, 7.356], [2.075, 2.63, 10.313], [1.32, 8.841, 12.872], [2.836, 3.386, 5.384], [2.194, 7.564, 6.572], [1.02, 8.344, 9.798], [7.838, 1.337, 8.162], [0.982, 3.023, 9.173], [8.694, 6.336, 9.799], [4.456, 1.588, 6.155], [9.087, 8.959, 9.777], [5.732, 6.77, 11.729], [6.236, 2.502, 11.413], [5.424, 5.464, 9.476], [4.398, 9.845, 9.33], [1.919, 1.08, 18.828], [9.712, 5.828, 12.924], [0.028, 6.51, 5.424], [8.962, 5.05, 15.994], [10.154, 7.907, 7.577], [8.748, 7.682, 10.758], [5.563, 3.87, 5.15], [4.366, 4.037, 7.449], [0.367, 9.58, 13.987], [4.326, 9.26, 6.203], [7.028, 4.199, 5.852], [9.34, 5.052, 9.04], [8.163, 5.545, 13.173], [3.38, 8.829, 8.568], [7.637, 2.713, 6.06], [5.542, 9.152, 10.232], [5.64, 7.276, 16.435], [1.472, 2.885, 6.12], [3.887, 4.991, 11.511], [7.553, 8.324, 11.618], [5.811, 8.432, 11.697], [0.607, 7.782, 6.254], [3.551, 4.957, 13.146], [0.201, 0.11, 6.375], [0.048, 5.415, 15.618], [2.589, 6.215, 13.276], [6.346, 1.948, 12.917], [4.77, 2.252, 10.775], [5.848, 9.485, 12.986], [1.792, 2.91, 7.712], [9.182, 0.542, 6.063], [5.415, 5.36, 11.067], [8.481, 2.236, 9.344], [9.522, 5.233, 7.473], [8.279, 3.839, 9.237], [1.509, 9.769, 15.116], [10.381, 8.952, 8.809], [7.81, 1.194, 6.56], [5.103, 0.162, 6.596], [3.623, 8.076, 7.142], [0.368, 4.539, 9.481], [7.556, 1.85, 10.655], [5.194, 0.178, 8.204], [0.514, 9.245, 5.539], [6.644, 5.122, 7.147], [0.252, 3.848, 5.647], [9.777, 5.136, 5.886], [3.249, 1.641, 10.904], [2.804, 3.58, 13.529], [8.309, 4.967, 5.164], [7.187, 9.646, 21.022], [5.396, 8.513, 23.025], [5.397, 5.794, 22.841], [1.899, 7.049, 24.423], [1.898, 5.795, 22.841], [8.086, 10.279, 18.419], [8.909, 5.618, 20.722], [5.394, 1.793, 24.414], [7.574, 0.084, 15.758], [3.644, 0.5, 24.779], [3.521, 9.717, 21.071], [7.145, 9.631, 23.311], [0.146, 4.386, 23.328], [1.893, 3.268, 23.032], [1.435, 7.622, 18.032], [7.142, 2.94, 24.848], [8.892, 1.793, 24.417], [8.895, 3.272, 23.036], [2.369, 1.587, 15.058], [1.997, 0.432, 20.736], [4.898, 4.294, 19.034], [7.144, 8.195, 24.845], [1.889, 0.545, 22.828], [8.899, 5.8, 22.847], [8.892, 0.546, 22.828], [1.897, 8.515, 23.024], [4.652, 10.12, 15.801], [0.143, 2.94, 24.85], [5.394, 0.542, 22.827], [3.708, 4.818, 21.236], [3.645, 4.383, 23.321], [9.175, 9.7, 16.796], [2.122, 4.097, 19.055], [1.888, 0.592, 16.818], [3.647, 8.197, 24.844], [3.487, 2.666, 19.154], [3.834, 2.989, 15.332], [4.862, 5.505, 17.441], [5.74, 2.41, 15.524], [6.632, 4.853, 16.554], [5.396, 7.047, 24.424], [5.298, 9.301, 18.175], [3.502, 8.007, 15.108], [6.669, 6.118, 18.741], [7.142, 0.499, 24.784], [3.649, 5.752, 24.796], [3.561, 4.545, 16.417], [0.153, 9.997, 21.034], [0.012, 4.518, 12.401], [3.646, 9.632, 23.307], [7.183, 4.747, 21.14], [8.366, 7.55, 17.006], [7.146, 5.752, 24.801], [5.187, 1.095, 19.389], [8.896, 8.518, 23.033], [5.155, 7.536, 20.362], [8.995, 9.398, 20.066], [5.396, 3.267, 23.029], [0.154, 5.753, 24.804], [1.892, 1.793, 24.416], [0.051, 4.575, 21.173], [5.432, 5.656, 20.651], [5.346, 9.551, 20.214], [3.708, 1.896, 17.189], [0.147, 9.634, 23.309], [0.141, 0.498, 24.784], [8.898, 7.05, 24.429], [1.857, 5.219, 20.604], [7.145, 4.386, 23.326], [1.477, 6.953, 19.844], [3.643, 2.941, 24.845], [0.15, 8.196, 24.843], [3.518, 7.022, 17.786], [10.297, 0.417, 13.201], [10.423, 0.7, 16.674], [10.431, 6.348, 14.283], [8.868, 7.486, 20.319], [5.987, 0.867, 17.357], [9.479, 9.108, 14.697], [7.974, 5.919, 17.471], [9.129, 5.231, 18.66], [3.836, 8.442, 11.911], [9.903, 7.119, 11.845], [1.993, 7.281, 11.428], [2.823, 1.19, 12.389], [8.752, 2.398, 14.042], [0.659, 2.641, 13.558], [7.915, 0.299, 13.613], [7.14, 3.986, 14.337], [2.584, 9.255, 17.447], [0.683, 3.976, 15.3], [3.319, 0.288, 10.048], [3.496, 9.86, 13.647], [0.72, 6.32, 16.764], [10.362, 8.876, 18.306], [4.308, 8.429, 16.623], [4.917, 4.704, 14.012], [2.993, 2.091, 20.939]]}, "structure_after_r2SCAN": {"cell_angstrom": [10.5, 10.5, 30.0], "elements": "Si O O Si O O O O O O O O O O Si O O O O Si O Si O Si O O O Si O O Si O Si Si O O O O O Si O O Si Si Si Si Si O O O O O O Si Si O O O Si Si Si Si O O O O O O Si Si O O O O O Hf O O Hf Hf O O O Hf Hf O Hf O Hf O O Hf O O O O O O O O O O Hf Hf O Hf O Hf Hf Hf O O Hf O O O O O O O O Hf O O O O O O Hf O O Hf O Hf Hf O Hf O Hf Hf Hf O O O O O O O O Th O Mo O O O Th O O Th Th Th O O O Th O O Mo O O", "tags": "01100000110010110111111101010010011001101110101111100110110000110000011012222112121222122211122222122121112111112111221112112121122211112221212211111111111111111111111111", "positions_angstrom": [[5.218, 5.362, 7.915], [6.337, 4.201, 11.543], [10.11, 2.076, 9.374], [4.324, 3.213, 6.026], [1.137, 1.319, 5.842], [6.629, 0.207, 6.044], [0.399, 10.289, 7.996], [4.559, 6.758, 7.356], [2.071, 2.65, 10.318], [1.218, 8.977, 12.93], [2.836, 3.386, 5.384], [2.194, 7.564, 6.572], [1.009, 8.361, 9.797], [7.838, 1.337, 8.162], [0.973, 3.023, 9.179], [8.684, 6.355, 9.779], [4.456, 1.588, 6.155], [9.06, 8.98, 9.741], [5.63, 6.806, 11.753], [6.212, 2.568, 11.429], [5.356, 5.482, 9.485], [4.362, 9.876, 9.33], [1.701, 1.292, 18.906], [9.578, 5.973, 12.966], [0.028, 6.51, 5.424], [8.69, 5.392, 16.063], [10.154, 7.907, 7.577], [8.668, 7.721, 10.722], [5.563, 3.87, 5.15], [4.366, 4.037, 7.449], [0.296, 9.788, 14.023], [4.326, 9.26, 6.203], [7.028, 4.199, 5.852], [9.329, 5.056, 9.042], [8.042, 5.626, 13.214], [3.38, 8.829, 8.568], [7.637, 2.713, 6.06], [5.483, 9.2, 10.26], [5.394, 7.498, 16.606], [1.472, 2.885, 6.12], [3.795, 5.038, 11.538], [7.455, 8.335, 11.561], [5.709, 8.47, 11.726], [0.607, 7.782, 6.254], [3.46, 5.045, 13.171], [0.201, 0.11, 6.375], [-0.218, 5.729, 15.701], [2.557, 6.336, 13.352], [6.28, 2.01, 12.934], [4.774, 2.297, 10.73], [5.824, 9.518, 13.03], [1.792, 2.91, 7.712], [9.182, 0.542, 6.063], [5.329, 5.399, 11.084], [8.463, 2.248, 9.348], [9.522, 5.233, 7.473], [8.259, 3.849, 9.216], [1.48, 10.11, 15.072], [10.381, 8.952, 8.809], [7.81, 1.194, 6.56], [5.103, 0.162, 6.596], [3.623, 8.076, 7.142], [0.35, 4.533, 9.487], [7.543, 1.909, 10.681], [5.194, 0.178, 8.204], [0.514, 9.245, 5.539], [6.644, 5.122, 7.147], [0.252, 3.848, 5.647], [9.777, 5.136, 5.886], [3.258, 1.681, 10.916], [2.647, 3.72, 13.584], [8.309, 4.967, 5.164], [6.814, 9.954, 21.131], [4.991, 8.852, 23.147], [4.992, 6.133, 22.962], [1.495, 7.387, 24.544], [1.494, 6.134, 22.962], [7.842, 10.574, 18.499], [8.52, 5.922, 20.845], [4.989, 2.132, 24.536], [7.349, 0.196, 15.834], [3.24, 0.839, 24.9], [3.135, 10.041, 21.188], [6.74, 9.97, 23.433], [-0.258, 4.725, 23.45], [1.489, 3.607, 23.154], [1.155, 7.86, 18.185], [6.738, 3.279, 24.97], [8.488, 2.132, 24.538], [8.491, 3.61, 23.157], [2.051, 1.99, 15.241], [1.613, 0.746, 20.856], [4.57, 4.567, 19.181], [6.74, 8.534, 24.966], [1.485, 0.884, 22.949], [8.495, 6.138, 22.968], [8.488, 0.885, 22.949], [1.493, 8.854, 23.146], [4.368, 10.348, 15.914], [-0.261, 3.279, 24.972], [4.99, 0.881, 22.948], [3.32, 5.122, 21.361], [3.241, 4.722, 23.443], [8.96, 9.892, 16.909], [1.81, 4.309, 19.11], [1.704, 0.826, 16.894], [3.243, 8.536, 24.965], [3.21, 2.888, 19.256], [3.669, 3.205, 15.413], [4.61, 5.727, 17.568], [5.596, 2.598, 15.616], [6.391, 5.057, 16.704], [4.992, 7.386, 24.545], [5.009, 9.554, 18.297], [3.333, 8.18, 15.207], [6.377, 6.397, 18.855], [6.738, 0.837, 24.905], [3.244, 6.09, 24.917], [3.389, 4.788, 16.438], [-0.236, 10.326, 21.156], [-0.063, 4.69, 12.486], [3.242, 9.97, 23.429], [6.788, 5.076, 21.273], [8.117, 7.828, 17.137], [6.742, 6.091, 24.923], [4.881, 1.36, 19.486], [8.492, 8.857, 23.155], [4.799, 7.842, 20.472], [8.628, 9.699, 20.196], [4.992, 3.606, 23.151], [-0.251, 6.091, 24.926], [1.488, 2.132, 24.537], [-0.362, 4.851, 21.298], [5.035, 5.967, 20.791], [4.971, 9.858, 20.347], [3.534, 2.142, 17.273], [-0.257, 9.972, 23.431], [-0.264, 0.837, 24.906], [8.494, 7.389, 24.551], [1.473, 5.375, 20.684], [6.741, 4.724, 23.448], [1.163, 7.134, 19.967], [3.239, 3.28, 24.966], [-0.254, 8.535, 24.964], [3.242, 7.235, 17.914], [10.168, 0.577, 13.199], [10.247, 0.866, 16.735], [10.246, 6.594, 14.315], [8.523, 7.787, 20.435], [5.761, 1.063, 17.441], [9.439, 9.328, 14.821], [7.699, 6.191, 17.607], [8.843, 5.494, 18.782], [3.81, 8.512, 11.961], [9.802, 7.217, 11.846], [1.888, 7.37, 11.538], [2.947, 1.266, 12.44], [8.607, 2.533, 14.206], [0.456, 2.844, 13.775], [7.801, 0.406, 13.697], [7.021, 4.15, 14.519], [2.296, 9.451, 17.509], [0.406, 4.281, 15.424], [3.283, 0.332, 10.039], [3.481, 9.944, 13.707], [0.437, 6.654, 16.841], [10.098, 9.115, 18.459], [4.035, 8.626, 16.772], [4.814, 4.778, 14.043], [2.594, 2.418, 21.038]]}, "run_times": ["melt and quench of 2 cells with the learned potential PET-MAD, 64 runs (170 atoms): 2,316 to 6,025 s each on 4 vCPUs (AMD EPYC, Intel Xeon).", "r²SCAN relaxation, 127 runs (170 atoms): 137 to 1,621 s each on 16 vCPUs (AMD EPYC, Intel Xeon).", "HSE06 single point, 4 runs (170 atoms): 528 to 2,302 s each on 16 vCPUs (AMD EPYC, Intel Xeon)."]}